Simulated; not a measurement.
{"formula": "PtCu4Au5", "space_group": "P4/mmm", "property": "optical response and colour of a metal", "method": {"name": "r²SCAN", "program": "dft", "known_error": "In our tests on 21 metals, its reflectance near 633 nm missed the measured one by 4 percentage points in the median, but by 19 to 28 in copper, TiN and AuAl₂, and in an earlier test by 38 in VN."}, "notes": ["The spectrum is that of independent particles, without local fields or spin–orbit coupling. The free electrons' damping isn't calculated, but taken as 0.1 eV. The transitions between bands are smeared by 0.1 eV, and their lifetimes, which would smooth peaks and dips, are left out.", "A reflectance is a flat surface's at normal incidence, and the colour is that of its mirror reflection in daylight. They and ε are means over polarisations. The film is free-standing and has that mean ε, and the sunlight is AM1.5G. The sphere is far smaller than the wavelength, and a value for a range is a mean over photon energy.", "r²SCAN puts the filled d bands of Cu and Au too high, so any transitions from them begin too low, in a true metal by some tenths of an eV.", "The lowest plasmon is taken as the first energy at which ε₁ rises through zero with an ε₂ under 2, or under 5 if that zero is sharp."], "structure": {"cell": {"a": 2.876, "c": 17.977}, "sites": [["Pt", "1a", 0, 0, 0], ["Cu", "2g", 0, 0, 0.2069], ["Cu", "2g", 0, 0, 0.4022], ["Au", "1d", 0.5, 0.5, 0.5], ["Au", "2h", 0.5, 0.5, 0.1111], ["Au", "2h", 0.5, 0.5, 0.3047]], "relaxed_in": "r²SCAN", "starting_structure": "a calculated one from the Alexandria database"}, "values": {"unscreened_plasma_energy_of_free_electrons_eV": 7.32, "least_unscreened_plasma_energy_over_polarisations_eV": 6.93, "polarisation_of_plasmon_and_onset": "none, as they are those of the mean ε", "lowest_plasmon_eV": null, "interband_onset_eV": null, "reflectance_percent": {"450 nm": 53, "550 nm": 63, "633 nm": 68, "650 nm": 70}, "permittivity_at_633_nm": {"ε1": -11, "ε2": 11}, "interband_ε2": {"0.5 eV": 76, "0.75 eV": 23, "1 eV": 13, "1.25 eV": 10, "1.5 eV": 10, "2 eV": 10, "3 eV": 7.9, "5 eV": 4.9}, "plasmonic_quality_−ε1/ε2_at_633_nm": 0.96, "colour_CIELAB": {"L*": 84, "a*": 0, "b*": 10, "C*": 10}, "sunlight_absorbed_by_an_opaque_piece_percent": 25, "daylight_through_a_10_nm_film_percent": 36, "width_of_hyperbolic_range_eV": 0.0, "absorption_of_a_small_sphere_in_water_um2_per_um3": {"400 to 700 nm": 26, "700 to 1350 nm": 3.1}, "mean_interband_ε2_from_800_to_2500_nm": 20}, "ground_state": {"method": "r²SCAN", "program": "dft", "energy_above_hull_meV_per_atom": 43, "magnetic_order": "none"}, "notes_on_the_results": {"notes": ["The free electrons' plasma energy is 7.32 eV (7.5 across c and 6.9 along c). The mean ε₁ first rises through zero at 5.82 eV, but with an ε₂ of 4.6 that is too damped to count as a plasmon. With such a loss a zero counts only if its width is under a fifth of its energy, and this one's width is more than that energy. The mean ε has no plasmon up to 24 eV.", "The mean ε₂ of the transitions between bands is already over 1 at 0.3 eV, the lowest energy that is looked at, so no onset is given.", "At 633 nm, depending on the polarisation, it reflects 70% across c and 66% along c, a contrast of 4 points.", "The absorption of a small sphere of it in water has no strong, clear peak between 0.5 and 5 eV, but rises to 81 μm² per μm³ by 5 eV. The sphere's plasmon needs ε₁ near −3.5 and a small ε₂.", "From 5.41 eV to 6.10 eV, ε₁ is negative for one polarisation and positive for another. But to count as hyperbolic it has to be larger in size than ε₂ in both, and no such range is 0.05 eV wide. Within that stretch it comes nearest at 5.56 eV, where ε is −0.25 + 4.9i across c and 0.23 + 4.4i along c."]}, "run_times": {"this_property": ["r²SCAN single point with independent-particle optics (10 atoms, 484 k-points, 242-point k-mesh for the optics, 149 bands, k·p interpolation between the k-points): 1.9 min on 4 vCPUs (AMD EPYC)."]}}